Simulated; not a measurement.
{"material": "In₂Se₃-tet on arsenene", "family": "stacked monolayers of unlike semiconductors", "design": {"first": "arsenene", "second": "In2Se3-tet"}, "what": "The band offsets of one monolayer on another. The barrier for an electron is the second sheet's conduction edge less the first's, and for a hole the first's valence edge less the second's. Where a sheet's two faces are of different elements, the one named last faces the other sheet. A polar sheet's free structure may be given either way up. No sheet's stability was tested. Structures are Cartesian, in Å.", "method": "Each free sheet is relaxed in r²SCAN+rVV10 within its structure type, after a rough relaxation in PBEsol. Its band edges against the vacuum are HSE06's, with r²SCAN's shift by spin–orbit coupling. A slightly strained common cell, relaxed in r²SCAN+rVV10, adds the dipole that joining makes. It stands for a twisted or incommensurate stack, on which the spacing and binding depend. The sheets' mixing of states and screening of each other are left out, as are excitons, and an alloy is one ordered cell. All is in VASP, without spin polarisation.", "check_against_measurements": {"summary": "No barrier for electrons was scored against a measurement in this family. Five between dichalcogenides of Mo, W or Pt were missed by 0.07 eV on average (Baranowski 2017, Li 2021, Catanzaro 2023, Zhao 2024, Zhang 2025). The one that was found for another sheet, from MoS₂ into BN, is converted from two measurements for holes that disagree (Xing 2020, Huberich 2026), and the calculation is 1.3 eV under their mean. The barrier for holes failed its check, mostly through doubtful measurements that it missed by up to 2.8 eV, as from WSe₂ into SnS₂ (Zribi 2019). It was 0.4 to 0.5 eV too small into BN from three dichalcogenides (Ulstrup 2019, Sushko 2020, Magorrian 2022), and 0.4 too large from MoSe₂ into PbI₂ (Xiao 2020). From WS₂ into GaS it is 0.97 eV, against 0.58 for stoichiometric GaS and 0.92 for a sulphur-poor film (Lu 2021). The least change below is a guess from those misses. No binding energy was checked.", "properties": {"barrier for electrons": {"bar": "unchecked", "least_change_taken_as_resolved": "0.6 eV"}}, "failed": {"barrier for holes": "an error in a change of 1.12 eV, against a bar of 0.35 and 1.07 for predicting no change, mostly through three doubtful measurements among nine"}}, "caution": "Some of these results are doubtful; see the notes after them.", "first": {"name": "arsenene", "formula": "As", "structure_type": "a buckled honeycomb", "edges_against_the_facing_vacuum_eV": {"r2SCAN": {"valence": -5.662, "conduction": -3.724}, "HSE06": {"valence": -5.839, "conduction": -3.596}, "HSE06_with_spin_orbit_shift": {"valence": -5.713, "conduction": -3.596}}, "edges_in_this_cell's_zone": ["Γ", "0.68 Å⁻¹ from Γ"], "gap_eV": 2.117, "least_direct_gap_eV": 2.726, "vacuum_rise_from_far_to_facing_side_eV": 0.0, "before_relaxing": {"symbols": ["As", "As"], "cell": [[3.5224, 0.0, 0.0], [-1.7612, 3.050488, 0.0], [0.0, 0.0, 15.236379]], "positions": [[0.0, 0.0, 7.0], [0.0, 2.033659, 8.236379]]}, "relaxed": {"symbols": ["As", "As"], "cell": [[3.564019, 0.0, 0.0], [-1.78201, 3.086531, 0.0], [0.0, 0.0, 15.377451]], "positions": [[0.0, 0.0, 7.0], [0.0, 2.057687, 8.377451]]}}, "second": {"name": "In2Se3-tet", "formula": "In2Se3", "structure_type": "the polar α form, whose octahedral In is nearer the other sheet for oct, and whose tetrahedral In for tet", "edges_against_the_facing_vacuum_eV": {"r2SCAN": {"valence": -5.31, "conduction": -4.104}, "HSE06": {"valence": -5.556, "conduction": -3.999}, "HSE06_with_spin_orbit_shift": {"valence": -5.501, "conduction": -3.997}}, "edges_in_this_cell's_zone": ["Γ", "Γ"], "gap_eV": 1.504, "least_direct_gap_eV": 1.504, "vacuum_rise_from_far_to_facing_side_eV": -1.433, "before_relaxing": {"symbols": ["Se", "In", "Se", "In", "Se"], "cell": [[4.0348, 0.0, 0.0], [-2.0174, 3.494239, 0.0], [0.0, 0.0, 20.217328]], "positions": [[0.0, 0.0, 7.0], [0.0, 2.329493, 8.199109], [0.0, 2.329493, 10.819109], [2.0174, 1.164746, 12.018218], [0.0, 0.0, 13.217328]]}, "relaxed": {"symbols": ["Se", "In", "Se", "In", "Se"], "cell": [[4.032916, 0.0, 0.0], [-2.016458, 3.492607, 0.0], [0.0, 0.0, 20.744168]], "positions": [[0.0, 0.0, 7.0], [-0.0, 2.328405, 8.237844], [-0.0, 2.328405, 10.748834], [2.016458, 1.164202, 12.42927], [0.0, 0.0, 13.744168]]}}, "alignment": "type I, with both carriers lowest in In₂Se₃-tet", "barriers_from_first_into_second_eV": {"electron": -0.397, "hole": -0.215}, "stack": {"principal_strains": [[-0.01, -0.01], [0.0103, 0.0103]], "spacing_A": 3.616, "rigid_binding_meV_per_A2": 11.8, "rise_of_second_sheet_by_the_dipole_eV": 0.004, "before_relaxing": {"symbols": ["As", "As", "As", "As", "As", "As", "As", "As", "Se", "In", "Se", "In", "Se", "Se", "In", "Se", "In", "Se", "Se", "In", "Se", "In", "Se"], "cell": [[7.056988, 0.0, 0.0], [-3.528494, 6.11153, 0.0], [0.0, 0.0, 25.451619]], "positions": [[0.0, 0.0, 7.0], [0.0, 2.037176, 8.377451], [-1.764247, 3.055765, 7.0], [-1.764247, 5.092942, 8.377451], [3.528494, 0.0, 7.0], [3.528494, 2.037176, 8.377451], [1.764247, 3.055765, 7.0], [1.764247, 5.092942, 8.377451], [0.31, 4.244354, 11.707451], [1.486165, 2.207177, 12.945295], [1.486165, 2.207177, 15.456285], [-0.866165, 2.207177, 17.136721], [0.31, 4.244354, 18.451619], [3.838494, 2.207177, 11.707451], [5.014659, 0.17, 12.945295], [5.014659, 0.17, 15.456285], [2.662329, 0.17, 17.136721], [3.838494, 2.207177, 18.451619], [0.31, 0.17, 11.707451], [-2.042329, 4.244353, 12.945295], [-2.042329, 4.244353, 15.456285], [2.662329, 4.244354, 17.136721], [0.31, 0.17, 18.451619]]}, "relaxed": {"symbols": ["As", "As", "As", "As", "As", "As", "As", "As", "Se", "In", "Se", "In", "Se", "Se", "In", "Se", "In", "Se", "Se", "In", "Se", "In", "Se"], "cell": [[7.056988, 0.0, 0.0], [-3.528494, 6.11153, 0.0], [0.0, 0.0, 25.717744]], "positions": [[0.00321, 0.00188, 7.006113], [-0.000937, 2.037859, 8.393348], [-1.760925, 3.057621, 7.001263], [-1.764225, 5.091565, 8.392845], [3.528964, -0.008661, 7.0], [3.524372, 2.034943, 8.371211], [1.756934, 3.060884, 7.000077], [1.769521, 5.096286, 8.39157], [0.306898, 4.244018, 11.996979], [1.483268, 2.209523, 13.223887], [1.485461, 2.207021, 15.741087], [-0.864693, 2.207513, 17.420723], [0.310335, 4.245064, 18.717744], [3.841706, 2.208374, 12.015747], [5.018145, 0.165646, 13.224483], [5.015783, 0.167801, 15.742766], [2.661188, 0.167819, 17.419829], [3.838058, 2.206569, 18.71523], [0.309523, 0.169394, 11.995835], [-2.043711, 4.246957, 13.226565], [-2.04117, 4.245398, 15.743327], [2.662123, 4.244966, 17.421438], [0.309628, 0.170981, 18.717636]]}}, "notes_on_the_results": {"warnings": ["One barrier is too near zero for this method to settle the type of alignment."]}, "run_times": ["r²SCAN+rVV10 relaxation of a free sheet in VASP, on 9×9 k-points (2 atoms): 162 s on 16 vCPUs (AMD EPYC).", "r²SCAN and HSE06 bands of a free sheet in VASP, on 18×18 k-points (2 atoms): 73 s on 16 vCPUs (AMD EPYC).", "r²SCAN bands of a free sheet with spin–orbit coupling in VASP, on 36×36 k-points (2 atoms): 79 s on 16 vCPUs (AMD EPYC).", "r²SCAN+rVV10 relaxation of a free sheet in VASP, on 8×8 k-points (5 atoms): 721 s on 16 vCPUs (AMD EPYC).", "r²SCAN and HSE06 bands of a free sheet in VASP, on 12×12 k-points (5 atoms): 525 s on 16 vCPUs (Intel Xeon).", "r²SCAN bands of a free sheet with spin–orbit coupling in VASP, on 24×24 k-points (5 atoms): 746 s on 16 vCPUs (AMD EPYC).", "r²SCAN+rVV10 search for the stack's spacing in VASP, on 3×3 k-points (23 atoms): 2,217 s on 16 vCPUs (AMD EPYC).", "r²SCAN+rVV10 relaxation of the stack in VASP, on 3×3 k-points (23 atoms): 812 s on 16 vCPUs (AMD EPYC).", "r²SCAN+rVV10 energy and dipole of the stack in VASP, on 3×3 k-points (23 atoms): 182 s on 16 vCPUs (AMD EPYC).", "r²SCAN+rVV10 energy and dipole of the stack's lower sheet in VASP, on 3×3 k-points (8 atoms): 172 s on 16 vCPUs (AMD EPYC).", "r²SCAN+rVV10 energy and dipole of the stack's upper sheet in VASP, on 3×3 k-points (15 atoms): 179 s on 16 vCPUs (AMD EPYC)."]}